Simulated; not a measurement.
{"formula": "SnGe4O9", "space_group": "C2", "property": "elastic stiffness", "method": {"name": "r²SCAN, from the stresses under strains of about 1% with the atoms relaxed, at 0 K", "program": "dft", "known_error": "In our tests of r²SCAN on semiconductors and insulators without moments, the bulk modulus was typically 6% from the measured one (167 crystals), and the shear modulus 4%, mostly too high (57)."}, "notes": ["The constants are the independent ones, in Voigt's notation, with x along a and y in the plane of a and b.", "The values leave out spin–orbit coupling.", "The remaining notes are on the crystal's structure and ground state.", "The gap in r²SCAN is typically 20 to 30% too narrow, by our tests."], "values": {"bulk_modulus_GPa": null, "shear_modulus_GPa": null, "young_modulus_GPa": null, "poisson_ratio": null, "elastically_stable": false, "density_g_per_cm3": 5.13}, "structure": {"cell": {"a": 7.385, "b": 11.504, "c": 4.645, "beta": 114.76}, "sites": [["Sn", "2a", 0, 0, 0], ["Ge", "2a", 0, 0.708, 0], ["Ge", "2b", 0, 0.5318, 0.5], ["Ge", "4c", 0.2198, 0.3108, 0.3185], ["O", "2a", 0, 0.2709, 0], ["O", "4c", 0.1059, 0.8385, 0.8445], ["O", "4c", 0.1307, 0.5981, 0.8642], ["O", "4c", 0.1983, 0.4434, 0.4966], ["O", "4c", 0.22, 0.7045, 0.3933]], "relaxed_in": "r²SCAN", "starting_structure": "a calculated one from the Open Quantum Materials Database"}, "ground_state": {"method": "r²SCAN", "program": "dft", "energy_above_hull_meV_per_atom": 73, "magnetic_order": "none"}, "notes_on_the_results": {"notes": ["The crystal is mechanically unstable, and has no moduli: a strain in the proportions ε₄ = 0.3, ε₆ = 1 lowers its energy."]}, "run_times": {"this_property": ["r²SCAN relaxation in a fixed cell for the elastic constants, 9 runs (14 atoms, 105 k-points): from 10 s (3 steps) to 25 s (6 steps) on 16 vCPUs (AMD EPYC), summing to 2.8 min."]}}